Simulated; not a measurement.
{"formula": "BiAlSeCl4", "space_group": "I-4", "property": "band gap under pressure", "method": {"name": "r²SCAN+rVV10, from cells of slightly less and more volume with the shape and atoms relaxed, at 0 K", "program": "dft", "known_error": "In our tests of r²SCAN on nine mostly stiff crystals without moments, the gap's dE/d ln V was on average 1.0 eV from the measured one and its dE/dP 7 meV per GPa, though a soft crystal's error per GPa can be many times that."}, "notes": ["The slopes leave out spin–orbit coupling, which can change them.", "The remaining notes are on the crystal's structure and ground state.", "Without spin–orbit coupling, the gap in r²SCAN+rVV10 of a compound of Pb, Bi or Po can be far wider than the real one, as it is in PbTe and Bi₂Te₃.", "With spin–orbit coupling a gap in r²SCAN+rVV10 is usually too narrow, so it needn't be nearer the real one than the gap without."], "caution": "Some of these results are doubtful; see the notes after them.", "structure": {"cell": {"a": 11.931, "c": 11.15}, "sites": [["Bi", "8g", 0.061, 0.1589, 0.1206], ["Al", "8g", 0.0721, 0.3025, 0.4629], ["Se", "8g", 0.0561, 0.1483, 0.8679], ["Cl", "8g", 0.0519, 0.1359, 0.3873], ["Cl", "8g", 0.0848, 0.6326, 0.5191], ["Cl", "8g", 0.1073, 0.6515, 0.1818], ["Cl", "8g", 0.1822, 0.2999, 0.6158]], "relaxed_in": "r²SCAN+rVV10", "starting_structure": "a measured one from the Crystallography Open Database"}, "values": {"gap_slope_with_pressure_meV_per_GPa": 9.7, "gap_slope_with_log_volume_eV": -0.17, "least_direct_gap_slope_with_log_volume_eV": 0.24, "hydrostatic_bulk_modulus_GPa": 18.0}, "ground_state": {"method": "r²SCAN+rVV10", "program": "dft", "energy_above_hull_meV_per_atom": 5, "band_gap_eV": 2.95, "band_gap_with_spin_orbit_eV": 1.73, "magnetic_order": "none"}, "notes_on_the_results": {"notes": ["With 2% less and more volume (steps of 0.02 in ln V), and the shape and atoms relaxed, the pressure changes by +0.39 and −0.33 GPa, which is a bulk modulus of 18.0 GPa. Each 1% of volume changes a by 0.25% and c by 0.50%.", "The r²SCAN+rVV10 gap changes by +4 meV when squeezed and by −3 meV when stretched, so dE/d ln V is −0.17 eV and dE/dP is 9.7 meV per GPa.", "The least direct gap changes by −5 meV when squeezed and by +5 meV when stretched, so its dE/d ln V is 0.24 eV and its dE/dP is −13.5 meV per GPa.", "A slope of under 1 eV in the volume is within the method's error, so even its sign is unsure."]}, "run_times": {"this_property": ["r²SCAN+rVV10 relaxation in a fixed cell, 7 runs (28 atoms, 4×4×4 k-mesh): from 21 s (1 step) to 55 s (6 steps) on 16 vCPUs (AMD EPYC), summing to 4.5 min.", "r²SCAN+rVV10 single point with band energies, 3 runs (28 atoms, 16 k-points, bands at 31 k-points): 20 to 23 s each on 16 vCPUs (AMD EPYC), summing to 65 s.", "Together these used 89 vCPU-minutes."]}}